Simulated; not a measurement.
{"formula": "La2Au2Ge3", "space_group": "Cmcm", "property": "optical response and colour of a metal", "method": {"name": "r²SCAN", "program": "dft", "known_error": "In our tests on 21 metals, its reflectance near 633 nm missed the measured one by 4 percentage points in the median, but by 19 to 28 in copper, TiN and AuAl₂, and in an earlier test by 38 in VN."}, "notes": ["The spectrum is that of independent particles, without local fields or spin–orbit coupling. The free electrons' damping isn't calculated, but taken as 0.1 eV. The transitions between bands are smeared by 0.1 eV, and their lifetimes, which would smooth peaks and dips, are left out.", "A reflectance is a flat surface's at normal incidence, and the colour is that of its mirror reflection in daylight. They and ε are means over polarisations. The film is free-standing and has that mean ε, and the sunlight is AM1.5G. The sphere is far smaller than the wavelength, and a value for a range is a mean over photon energy.", "r²SCAN puts the filled d bands of Au too high, so any transitions from them begin too low, in a true metal by some tenths of an eV. r²SCAN misplaces the f levels of La, so the transitions from or to them are unreliable.", "The lowest plasmon is taken as the first energy at which ε₁ rises through zero with an ε₂ under 2, or under 5 if that zero is sharp. The strongest peak of energy loss can lie far higher. Over 8 eV ε₁ often grazes zero, so the plasmon can be many eV wide, and another zero could have counted. Its energy hasn't been tested against measurement."], "values": {"unscreened_plasma_energy_of_free_electrons_eV": 2.68, "least_unscreened_plasma_energy_over_polarisations_eV": 2.16, "polarisation_of_plasmon_and_onset": "along a", "lowest_plasmon_eV": 13.46, "interband_onset_eV": null, "reflectance_percent": {"450 nm": 51, "550 nm": 51, "633 nm": 54, "650 nm": 55}, "permittivity_at_633_nm": {"ε1": 1.7, "ε2": 25}, "interband_ε2": {"0.5 eV": 47, "0.75 eV": 35, "1 eV": 27, "1.25 eV": 26, "1.5 eV": 24, "2 eV": 24, "3 eV": 16, "5 eV": 8.6}, "colour_CIELAB": {"L*": 77, "a*": 1, "b*": 1, "C*": 1}, "sunlight_absorbed_by_an_opaque_piece_percent": 45, "daylight_through_a_10_nm_film_percent": 22, "width_of_hyperbolic_range_eV": 0.0, "absorption_of_a_small_sphere_in_water_um2_per_um3": {"400 to 700 nm": 13, "700 to 1350 nm": 4.9}, "mean_interband_ε2_from_800_to_2500_nm": 31}, "structure": {"cell": {"a": 4.586, "b": 19.21, "c": 7.12}, "sites": [["La", "4c", 0, 0.0525, 0.25], ["La", "4c", 0, 0.8423, 0.25], ["Au", "8f", 0, 0.3144, 0.5535], ["Ge", "4c", 0, 0.2228, 0.25], ["Ge", "8f", 0, 0.4417, 0.0728]], "relaxed_in": "r²SCAN", "starting_structure": "a calculated one from the Alexandria database"}, "ground_state": {"method": "r²SCAN", "program": "dft", "energy_above_hull_meV_per_atom": 55, "magnetic_order": "none"}, "notes_on_the_results": {"notes": ["The free electrons' plasma energy is 2.68 eV (3.3 along a, 2.2 along b and 2.5 along c). The plasmon is given for light polarised along a, where the crystal conducts best. That polarisation's ε₁ first rises through zero at 1.75 eV, but with an ε₂ of 13 that is too damped to count as a plasmon. The lowest zero that is sharp, or has little loss, is the plasmon at 13.46 eV.", "For light polarised along a, the ε₂ of the transitions between bands is already over 1 at 0.3 eV, the lowest energy that is looked at, so no onset is given. A clear window, in which it stays under 1 just above the plasmon, is looked for only where the plasmon lies under 5 eV.", "At 633 nm, by axis, ε is 2.7 + 11i along a, −2.9 + 27i along b and 5.4 + 38i along c. Depending on the polarisation, it reflects 41% along a, 61% along b and 61% along c, a contrast of 21 points by the unrounded values.", "The absorption of a small sphere of it in water has no strong, clear peak between 0.5 and 5 eV, but rises to 61 μm² per μm³ by 5 eV. The sphere's plasmon needs ε₁ near −3.5 and a small ε₂.", "From 1.80 eV to 3.71 eV, ε₁ is negative for one polarisation and positive for another, and that is the widest of several such stretches. But to count as hyperbolic it has to be larger in size than ε₂ in both, and no such range is 0.05 eV wide. Within that stretch it comes nearest at 2.60 eV, where ε is 4.9 + 15i along a, −2.1 + 18i along b and −5.1 + 20i along c."]}, "run_times": {"this_property": ["r²SCAN single point with independent-particle optics (14 atoms, 200 k-points, 100-point k-mesh for the optics, 241 bands, k·p interpolation between the k-points): 3.9 min on 4 vCPUs (Intel Xeon)."]}}